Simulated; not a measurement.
{"formula": "Y3Ga2Si2", "space_group": "C2/m", "property": "plasma frequency and Fermi velocity", "method": {"name": "r²SCAN", "program": "The DFT code and BoltzTraP2 26.3.1", "known_error": "In our tests on 28 metals, its plasma frequencies missed the measured ones by 13% in the median and were mostly too high, most of all in the magnets Fe and FeSn, at 1.7 and 2.6 times the measured."}, "notes": ["BoltzTraP2 interpolated the bands from 2871 irreducible k-points. The sums over the Fermi surface are at 300 K, without spin–orbit coupling. The plasma frequency is Drude's, unscreened. All electrons are taken to have one mean free path λ, which isn't calculated. Correlations that make electrons heavier are left out."], "structure": {"cell": {"a": 10.608, "b": 4.24, "c": 7.31, "beta": 113.11}, "sites": [["Y", "2a", 0, 0, 0], ["Y", "4i", 0.178, 0, 0.6278], ["Ga", "4i", 0.3097, 0, 0.0723], ["Si", "4i", 0.4685, 0, 0.6516]], "relaxed_in": "r²SCAN", "starting_structure": "a calculated one from the Alexandria database"}, "values": {"plasma_frequency_eV": 3.23, "rms_fermi_velocity_1e5_m_per_s": 4.32, "resistivity_times_mean_free_path_1e-16_ohm_m2": 21.8, "lowest_plasma_frequency_eV": 2.32, "highest_plasma_frequency_eV": 3.83, "resistivity_times_mean_free_path_along_best_axis_1e-16_ohm_m2": 15.8, "resistivity_times_mean_free_path_along_worst_axis_1e-16_ohm_m2": 41.6}, "ground_state": {"method": "r²SCAN", "program": "dft", "energy_above_hull_meV_per_atom": 65, "magnetic_order": "none"}, "notes_on_the_results": {"notes": ["The plasma frequency is 3.83 eV at 3° from the normal to the ab plane, 3.36 at 3° from a and 2.32 along b, with a root mean square of 3.23. On their own k-mesh, these sums have 0.46 states per eV and atom at the Fermi level.", "The resistivity times λ is 15.8 × 10⁻¹⁶ Ω m² at 2° from the normal to the ab plane, 19.9 at 2° from a and 41.6 along b, with a harmonic mean of 21.8."]}, "run_times": {"this_property": ["r²SCAN single point with band energies, 7 runs (7 atoms, 288 k-points): from 10 s (bands at 144 k-points) to 29 s (bands at 2,871 k-points) on 16 vCPUs (AMD EPYC), summing to 1.7 min.", "BoltzTraP2, band interpolation and Boltzmann transport, 4 runs (7 atoms, 4 bands): from 4 s (144 irreducible k-points) to 53 s (2,871 irreducible k-points) on 4 vCPUs (AMD EPYC), summing to 69 s.", "Together these used 31 vCPU-minutes."]}}